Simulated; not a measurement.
{"formula": "BaBiO(BO3)", "space_group": "Pnma", "property": "Raman spectrum", "method": {"name": "harmonic modes at Γ, from force constants, Born charges and Raman tensors by perturbation theory in r²SCAN, with Placzek's formula for a powder's areas at 532 nm and 300 K, off resonance", "program": "The DFT code, with our own scripts for the modes, their symmetries and their areas", "known_error": "In our tests on 40 insulators, half of 110 measured Raman lines were met within 1.4%, and nine in ten within 7%; the line of largest area was the one that is measured strongest in 8 of 10 crystals (whose spectra we took from memory), and no efficiency was set against a measured one."}, "notes": ["Strongest means of largest area. Widths aren't calculated, and a narrow line may stand taller.", "Only a few kinds of bond are examined in naming a mode's motion, so it may also stretch others.", "The vibrations are calculated without spin–orbit coupling, which can shift them with such heavy atoms.", "The remaining notes are on the crystal's structure and ground state.", "With spin–orbit coupling a gap in r²SCAN is usually too narrow, so it needn't be nearer the real one than the gap without."], "caution": "Some of these results are doubtful; see the notes after them.", "values": {"lines_allowed_by_symmetry": 42, "strongest_line_cm-1": 227, "strongest_line_percent_of_area": 28, "strongest_line_efficiency_1e-9_per_cm_per_sr": 320, "total_efficiency_1e-9_per_cm_per_sr": 1100, "lines": [{"frequency_cm-1": 46, "symmetry": "B2g", "area_percent_of_strongest": null, "kinetic_energy_and_motion": "Bi 72%, Ba 18%"}, {"frequency_cm-1": 52, "symmetry": "B1g", "area_percent_of_strongest": 10, "kinetic_energy_and_motion": "Bi 77%, Ba 18%"}, {"frequency_cm-1": 53, "symmetry": "Ag", "area_percent_of_strongest": 10, "kinetic_energy_and_motion": "Bi 69%, Ba 15%"}, {"frequency_cm-1": 57, "symmetry": "B3g", "area_percent_of_strongest": 3, "kinetic_energy_and_motion": "Bi 81%"}, {"frequency_cm-1": 66, "symmetry": "Ag", "area_percent_of_strongest": 8, "kinetic_energy_and_motion": "Bi 63%, Ba 20%"}, {"frequency_cm-1": 84, "symmetry": "B3g", "area_percent_of_strongest": "<1", "kinetic_energy_and_motion": "Ba 92%"}, {"frequency_cm-1": 84, "symmetry": "B1g", "area_percent_of_strongest": "<1", "kinetic_energy_and_motion": "Ba 77%"}, {"frequency_cm-1": 84, "symmetry": "B2g", "area_percent_of_strongest": "<1", "kinetic_energy_and_motion": "Bi 84%"}, {"frequency_cm-1": 96, "symmetry": "Ag", "area_percent_of_strongest": 1, "kinetic_energy_and_motion": "Ba 82%"}, {"frequency_cm-1": 119, "symmetry": "B2g", "area_percent_of_strongest": "<1", "kinetic_energy_and_motion": "Ba 83%"}, {"frequency_cm-1": 127, "symmetry": "Ag", "area_percent_of_strongest": 4, "kinetic_energy_and_motion": "Ba 73%"}, {"frequency_cm-1": 134, "symmetry": "B3g", "area_percent_of_strongest": 1, "kinetic_energy_and_motion": "O 85%; shifts BO₃ groups"}, {"frequency_cm-1": 144, "symmetry": "B2g", "area_percent_of_strongest": 3, "kinetic_energy_and_motion": "Ba 88%"}, {"frequency_cm-1": 145, "symmetry": "B1g", "area_percent_of_strongest": 2, "kinetic_energy_and_motion": "O 84%; shifts BO₃ groups"}, {"frequency_cm-1": 151, "symmetry": "Ag", "area_percent_of_strongest": 14, "kinetic_energy_and_motion": "O 76%"}, {"frequency_cm-1": 179, "symmetry": "B2g", "area_percent_of_strongest": 4, "kinetic_energy_and_motion": "O 85%; turns BO₃ groups"}, {"frequency_cm-1": 185, "symmetry": "B3g", "area_percent_of_strongest": 3, "kinetic_energy_and_motion": "O 100%; turns BO₃ groups"}, {"frequency_cm-1": 191, "symmetry": "B1g", "area_percent_of_strongest": 10, "kinetic_energy_and_motion": "O 99%; turns BO₃ groups"}, {"frequency_cm-1": 201, "symmetry": "Ag", "area_percent_of_strongest": 10, "kinetic_energy_and_motion": "O 83%"}, {"frequency_cm-1": 219, "symmetry": "B2g", "area_percent_of_strongest": 3, "kinetic_energy_and_motion": "O 84%; shifts BO₃ groups"}, {"frequency_cm-1": 227, "symmetry": "Ag", "area_percent_of_strongest": 100, "kinetic_energy_and_motion": "O 65%, B 18%, Bi 17%; shifts BO₃ groups"}, {"frequency_cm-1": 266, "symmetry": "B2g", "area_percent_of_strongest": "<1", "kinetic_energy_and_motion": "O 68%, B 22%; shifts BO₃ groups"}, {"frequency_cm-1": 281, "symmetry": "B3g", "area_percent_of_strongest": 3, "kinetic_energy_and_motion": "O 99%"}, {"frequency_cm-1": 281, "symmetry": "B1g", "area_percent_of_strongest": 8, "kinetic_energy_and_motion": "O 99%"}, {"frequency_cm-1": 292, "symmetry": "Ag", "area_percent_of_strongest": 1, "kinetic_energy_and_motion": "O 96%"}, {"frequency_cm-1": 299, "symmetry": "B2g", "area_percent_of_strongest": 11, "kinetic_energy_and_motion": "O 93%"}, {"frequency_cm-1": 325, "symmetry": "B3g", "area_percent_of_strongest": 3, "kinetic_energy_and_motion": "O 95%; turns BO₃ groups"}, {"frequency_cm-1": 332, "symmetry": "B1g", "area_percent_of_strongest": 1, "kinetic_energy_and_motion": "O 94%; turns BO₃ groups"}, {"frequency_cm-1": 589, "symmetry": "B3g", "area_percent_of_strongest": "<1", "kinetic_energy_and_motion": "O 90%; bends BO₃ groups"}, {"frequency_cm-1": 589, "symmetry": "Ag", "area_percent_of_strongest": 8, "kinetic_energy_and_motion": "O 93%; bends BO₃ groups"}, {"frequency_cm-1": 590, "symmetry": "B1g", "area_percent_of_strongest": "<1", "kinetic_energy_and_motion": "O 90%; bends BO₃ groups"}, {"frequency_cm-1": 602, "symmetry": "B2g", "area_percent_of_strongest": "<1", "kinetic_energy_and_motion": "O 91%; bends BO₃ groups"}, {"frequency_cm-1": 623, "symmetry": "Ag", "area_percent_of_strongest": 91, "kinetic_energy_and_motion": "O 92%; stretches Bi–O"}, {"frequency_cm-1": 636, "symmetry": "B2g", "area_percent_of_strongest": "<1", "kinetic_energy_and_motion": "O 90%; stretches Bi–O"}, {"frequency_cm-1": 721, "symmetry": "Ag", "area_percent_of_strongest": 12, "kinetic_energy_and_motion": "B 76%, O 24%; bends BO₃ groups"}, {"frequency_cm-1": 726, "symmetry": "B2g", "area_percent_of_strongest": "<1", "kinetic_energy_and_motion": "B 71%, O 29%; bends BO₃ groups"}, {"frequency_cm-1": 921, "symmetry": "B2g", "area_percent_of_strongest": "<1", "kinetic_energy_and_motion": "O 99%; stretches B–O symmetrically"}, {"frequency_cm-1": 925, "symmetry": "Ag", "area_percent_of_strongest": 6, "kinetic_energy_and_motion": "O 100%; stretches B–O symmetrically"}, {"frequency_cm-1": 1224, "symmetry": "Ag", "area_percent_of_strongest": 17, "kinetic_energy_and_motion": "B 72%, O 27%; stretches B–O antisymmetrically"}, {"frequency_cm-1": 1232, "symmetry": "B2g", "area_percent_of_strongest": "<1", "kinetic_energy_and_motion": "B 71%, O 29%; stretches B–O antisymmetrically"}, {"frequency_cm-1": 1297, "symmetry": "B1g", "area_percent_of_strongest": "<1", "kinetic_energy_and_motion": "B 77%, O 23%; stretches B–O antisymmetrically"}, {"frequency_cm-1": 1302, "symmetry": "B3g", "area_percent_of_strongest": 3, "kinetic_energy_and_motion": "B 77%, O 22%; stretches B–O antisymmetrically"}], "optical_modes_by_where_symmetry_allows_them": {"Raman": "13Ag + 8B1g + 13B2g + 8B3g", "infrared": "12B1u + 7B2u + 12B3u", "neither Raman nor infrared": "8Au"}, "mean_electronic_permittivity": 3.83}, "structure": {"cell": {"a": 8.648, "b": 5.15, "c": 9.715}, "sites": [["Ba", "4c", 0.0069, 0.25, 0.184], ["Bi", "4c", 0.1936, 0.25, 0.562], ["B", "4c", 0.2987, 0.25, 0.9429], ["O", "4c", 0.311, 0.25, 0.0853], ["O", "4c", 0.4241, 0.25, 0.5839], ["O", "8d", 0.2066, 0.5141, 0.3771]], "relaxed_in": "r²SCAN", "starting_structure": "a calculated one from the Materials Project"}, "ground_state": {"method": "r²SCAN", "program": "dft", "energy_above_hull_meV_per_atom": 0, "magnetic_order": "none"}, "notes_on_the_results": {"notes": ["Its lines under 50 cm⁻¹ aren't counted among the strongest, in the shares or in the efficiencies. They lie close to the laser's own line, and their areas go nearly as the inverse square of an unsure frequency. As calculated, and in percent of the strongest line above 50 cm⁻¹, the area is 1 at 46 cm⁻¹.", "The line at 623 cm⁻¹ is 91% as strong as the strongest, so a small error could make them change places.", "In the vibration at 227 cm⁻¹, with the largest move of an atom taken as 0.1 Å, the first-order changes of length include −0.01 to +0.07 Å for Bi–O (2.00 to 2.26 Å long, and changing most at 2.26) and −0.06 to +0.10 Å for Ba–O (2.70 to 2.99 Å long, and changing most at 2.81).", "For the three strongest lines above 50 cm⁻¹, the sites with at least 15% of the kinetic energy are: O3 (35%), O1 (28%), B (18%) and Bi (17%) in the Ag line at 227 cm⁻¹; O2 (55%) and O3 (31%) in the Ag line at 623 cm⁻¹; B (72%) in the Ag line at 1224 cm⁻¹. An element's sites are numbered in the structure's order.", "A separate calculation of its harmonic spectrum, by frozen waves, found no imaginary mode at its own wavevectors.", "The remaining notes are on the crystal's structure and ground state.", "Without spin–orbit coupling, a wide gap in r²SCAN of an oxide of Bi is typically within about 10% of the measured edge of absorption."]}, "run_times": {"this_property": ["r²SCAN DFPT Γ-point phonons, permittivity and Born charges with their ground state (28 atoms, 24 k-points, further k-points of its own for the field's response): 87 s on 16 vCPUs (AMD EPYC).", "r²SCAN DFPT Raman tensors and χ⁽²⁾ with their ground state (28 atoms, 12 k-points, 112-point k-mesh for the density and further k-points of its own for the field's response): 2.4 min on 16 vCPUs (AMD EPYC).", "Together these used 62 vCPU-minutes."]}}